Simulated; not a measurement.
{"formula": "ScZr2Cu3", "space_group": "P4/mmm", "property": "electric field gradients and quadrupole couplings", "method": {"name": "r²SCAN", "program": "dft", "known_error": "In our tests on 74 crystals, none a known magnet or with a U, 83 quadrupole couplings lay typically 10% from the measured ones, but small ones can be far off, and in four salts with nearly degenerate d orbitals Fe's Mössbauer splittings were mostly 1.6 to 3 times too large."}, "notes": ["The gradients are for atoms at rest. Vzz is the tensor's principal value of largest size. A coupling is the size of eQVzz/h, for the isotope's tabulated quadrupole moment Q (Stone, IAEA, INDC(NDS)-0833, 2021). A site's number counts its element's sites in the structure's order.", "The gradients are those of the magnetic state, whose order, uneven filling of the orbitals or slight distortion can give a site a gradient or an asymmetry that the structure's symmetry forbids. Where it makes a site's atoms differ, the largest is given. An NQR line leaves out the hyperfine field of that order, which would split it.", "The remaining notes are on the crystal's structure and ground state.", "r²SCAN can give a metal moments that are too large, or that the real one lacks, and can choose the wrong order."], "caution": "Some of these results are doubtful; see the notes after them.", "structure": {"cell": {"a": 3.254, "c": 9.753}, "sites": [["Sc", "1a", 0, 0, 0], ["Zr", "2g", 0, 0, 0.333], ["Cu", "1d", 0.5, 0.5, 0.5], ["Cu", "2h", 0.5, 0.5, 0.1648]], "relaxed_in": "r²SCAN", "starting_structure": "a calculated one from the Alexandria database"}, "values": {"sites": {"Sc": {"Vzz_1e21_V_per_m2": -0.6, "asymmetry": 0.0, "isotope": "45Sc", "quadrupole_coupling_size_MHz": 3.2, "highest_NQR_line_MHz": 0.687}, "Zr": {"Vzz_1e21_V_per_m2": 1.17, "asymmetry": 0.0, "isotope": "91Zr", "quadrupole_coupling_size_MHz": 4.97, "highest_NQR_line_MHz": 1.49}, "Cu1": {"Vzz_1e21_V_per_m2": 0.02}, "Cu2": {"Vzz_1e21_V_per_m2": 0.42, "asymmetry": 0.0, "Vzz_axis": "along c", "isotope": "63Cu", "quadrupole_coupling_size_MHz": 2.23, "highest_NQR_line_MHz": 1.11}}}, "ground_state": {"method": "r²SCAN", "program": "dft", "energy_above_hull_meV_per_atom": 37, "magnetic_order": "antiferromagnetic", "kind_of_order_is_decided_in_this_method": false}, "notes_on_the_results": {"notes": ["At Cu1, a coarser mesh of k-points changes the gradient by 111%.", "By Löwdin's projections, Cu1's d orbitals hold 9.66 electrons, and dxy + dx²−y² − (dxz + dyz)/2 − dz² is 0.00, with z along the axis of Vzz; Cu2's d orbitals hold 9.67 electrons, and dxy + dx²−y² − (dxz + dyz)/2 − dz² is 0.00, with z along the axis of Vzz. These counts move charge from anions to cations, so they compare only between sites with like neighbours, and to about 0.03 electron. A positive imbalance makes Vzz more positive, but uneven p orbitals, which aren't counted, often outweigh it.", "At Sc and Zr, a coarser mesh of k-points may change the gradient by up to a quarter, or by 0.04 × 10²¹ V/m² where it is small.", "At Cu1 the asymmetry comes out as 0.00, with Vzz along c, and 63Cu's coupling and highest NQR line as 0.09 and 0.045 MHz. Only Vzz is given as a value, and it shows only that the gradient is near zero, since in a metal so small a one may be mostly the k-mesh's noise.", "The remaining notes are on the crystal's structure and ground state.", "The magnetic order is undecided, since the lowest states are too close to rank with confidence."]}, "run_times": {"this_property": ["r²SCAN single point with electric field gradients, 2 runs (12 atoms, spin-polarised): 21 s (484 k-points) and 31 s (900 k-points) on 16 vCPUs (AMD EPYC).", "r²SCAN single point (12 atoms, 484 k-points, spin-polarised): 30 s on 16 vCPUs (AMD EPYC).", "Together these used 22 vCPU-minutes."]}}